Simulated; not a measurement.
{"material": "amorphous Ge₂₅Te₇₅", "nominal_atomic_percent": {"Ge": 25.0, "Te": 75.0}, "how_its_cells_were_made": "A learned potential (a NEP) cooled 6 melts of about 100 atoms (starting temperature 1200 K) at 0.7 K/ps, under 0.3 GPa, and another, PET-MAD, annealed them. VASP, in r²SCAN+rVV10 without spin, then relaxed each glass's atoms and volume at 0 K. The melts were cooled under a load, which was chosen to bring six trial glasses near their measured densities. So fast a quench leaves more disorder than a real glass has, and the composition may really crystallise or unmix.", "cell": "Number 5 of 6. One cell's values scatter about the glass's.", "atoms_in_the_cell": {"Ge": 25, "Te": 75}, "structure": {"method": "A learned potential's quench, last relaxed in r²SCAN+rVV10 by our DFT code.", "cubic_cell_side_angstrom": 15.187, "positions_angstrom": {"Ge": [[10.12, 3.7, 9.64], [13.65, 10.25, 10.39], [6.98, 7.62, 7.9], [11.75, 9.81, 7.15], [13.23, 0.95, 6.62], [14.59, 14.15, 3.65], [14.22, 4.22, 12.46], [11.1, 5.48, 13.72], [3.03, 5.06, 6.43], [0.04, 8.49, 7.67], [0.86, 0.06, 14.58], [0.21, 4.78, 4.0], [6.66, 15.15, 11.62], [2.42, 12.72, 1.89], [10.74, 12.54, 1.24], [14.63, 7.85, 13.54], [3.96, 13.78, 13.44], [8.01, 5.61, 0.87], [9.91, 2.01, 11.49], [12.18, 2.97, 5.56], [7.64, 13.95, 2.75], [6.37, 3.51, 8.23], [13.73, 0.91, 10.84], [1.93, 15.02, 10.53], [5.24, 14.2, 9.89]], "Te": [[7.71, 5.41, 6.61], [11.16, 3.18, 15.09], [12.63, 12.61, 9.68], [3.37, 7.76, 13.21], [9.64, 2.43, 4.93], [13.12, 6.42, 15.17], [6.75, 14.82, 6.5], [5.02, 7.87, 1.67], [1.71, 4.63, 0.12], [14.01, 10.35, 6.07], [6.45, 10.46, 10.74], [3.04, 13.02, 6.19], [9.3, 10.9, 14.98], [8.46, 13.08, 5.07], [4.83, 7.69, 9.42], [6.43, 11.89, 1.62], [12.39, 7.3, 3.84], [7.67, 4.78, 10.38], [3.94, 5.08, 8.97], [8.82, 6.75, 13.85], [10.84, 11.17, 3.44], [0.95, 10.19, 9.68], [15.12, 7.3, 3.36], [7.59, 7.55, 2.61], [6.15, 0.81, 3.36], [0.62, 0.96, 7.22], [4.27, 0.95, 8.56], [15.08, 2.61, 14.89], [1.47, 0.5, 4.34], [0.29, 11.77, 3.06], [12.4, 8.3, 9.18], [0.54, 6.39, 11.69], [11.72, 5.31, 11.18], [9.1, 9.84, 11.22], [10.04, 12.1, 12.62], [4.05, 10.73, 7.39], [13.43, 15.18, 1.47], [8.93, 14.96, 10.45], [2.4, 4.03, 2.7], [10.46, 11.86, 8.07], [13.01, 12.9, 0.03], [8.77, 1.48, 7.44], [13.03, 9.82, 12.91], [12.47, 5.08, 6.95], [11.97, 0.74, 8.88], [11.57, 8.94, 1.77], [12.02, 1.09, 12.78], [6.13, 2.48, 11.96], [14.86, 13.93, 11.74], [0.21, 2.85, 10.45], [6.54, 13.77, 13.81], [10.03, 4.54, 2.07], [6.7, 12.43, 8.6], [0.88, 13.42, 8.1], [9.59, 14.86, 1.33], [6.23, 4.84, 4.27], [2.19, 9.17, 5.86], [4.07, 7.16, 5.18], [0.34, 4.81, 6.65], [13.4, 3.23, 3.25], [12.72, 13.9, 5.43], [4.34, 11.78, 3.43], [5.99, 1.71, 0.69], [4.46, 3.02, 5.48], [8.46, 2.56, 13.6], [2.97, 0.98, 13.09], [2.55, 11.9, 14.6], [9.06, 7.16, 9.39], [9.96, 8.45, 5.72], [1.45, 8.59, 15.12], [5.59, 4.43, 0.85], [7.51, 9.65, 6.33], [3.4, 12.72, 11.05], [2.53, 0.11, 1.65], [5.59, 8.97, 14.33]]}}, "density": {"method": "The volume that VASP's r²SCAN+rVV10 gave after the learned potential's quench.", "known_error": "It was about 4% under the measured density in 32 chalcogenide glasses and films.", "g_per_cm3": 5.4}, "thermal_conductivity": {"method": "Calculated by the harmonic theory of Allen and Feldman, in r²SCAN+rVV10 without spin, by our plane-wave PAW DFT code. That relaxed the cell's atoms again at its volume, to 0.003 eV/Å, and found its force constants by perturbation theory, at 300 eV and Γ. They were interpolated to 4×4×4 wavevectors, with the long-ranged forces of the Born charges. A mode's diffusivity sums its couplings to the others by the heat flux, and we gave that sum's delta function a Gaussian's standard deviation of 0.27 meV, which is four spacings of the lower half of the modes. The modes have Bose–Einstein statistics, and the structure is frozen at every temperature. Anharmonicity, the long free paths of sound waves, any electrons' heat and a film's interfaces are left out.", "known_error": "It usually reads low, and it failed its check on changes. For about 35 chalcogenide glasses and films at room temperature, it gave a median of about 0.75 of the measured value, and 0.6 to 1.15 for eight in ten. Most bulk selenides read about 0.7, as did Ge₂Sb₂Te₅, the best-measured film, while one laboratory's films and two Te-rich glasses mostly read high. It followed the changes among bulk Ge–Ga–Se glasses, but among like tellurides it did worse than assuming none. Other temperatures are unchecked, and many such glasses soften or crystallise below 600 K.", "at_300_k_w_per_m_k": 0.131, "along_x_y_and_z_at_300_k_w_per_m_k": [0.137, 0.128, 0.127], "by_temperature_w_per_m_k": {"100 K": 0.124, "150 K": 0.128, "200 K": 0.13, "250 K": 0.13, "300 K": 0.131, "400 K": 0.131, "500 K": 0.131, "600 K": 0.131}}, "dielectric_response": {"method": "Perturbation theory in r²SCAN+rVV10 by our DFT code, on one shifted k-point, with the ions' part from the harmonic modes at Γ. One soft mode can dominate that part in a cell.", "known_error": "These weren't checked against measurements, and defect levels in a quenched cell's gap can inflate them. In 99 chalcogenide cells the electronic constant was a median 6% above that of a method in VASP, and the static one 9%. In this cell, the program warned that the k-points may be too few for this response.", "electronic_dielectric_constant": 15.0, "static_dielectric_constant": 25.4, "mean_born_charges_e": {"Ge": 2.13, "Te": -0.71}}, "run_times": ["r²SCAN+rVV10 relaxation, perturbation theory with a field and Allen–Feldman sums in our DFT code (100 atoms): 2,968 s on 16 vCPUs (AMD EPYC)."]}